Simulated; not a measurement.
{"formula": "PdSb2", "space_group": "Pa-3", "property": "relaxed structure and formation energy", "method": {"name": "r²SCAN", "program": "dft", "known_error": "On compounds other than oxides and halides in our tests, it missed measured formation enthalpies by 0.06 eV per atom and volumes by 1.6% on average. Its competing phases and elements may have used one too. Put on one zero, their energies agreed within 0.13 meV per atom in nine of ten, but about one magnetic run in fifty ended in another state."}, "notes": ["A learned potential took the relaxation's first steps, and DFT finished it. No distortion of lower symmetry was looked for, except any that an order of spins or orbitals brings, so the crystal may be unstable against one.", "The values with spin–orbit coupling rest on a further run, with no atom moved. All the others leave it out.", "The hull is built from a list of measured and predicted phases of these elements, in the same method. Most of those were relaxed by a learned potential and then loosely by DFT, which in a few left the potential's cell as it was.", "In our tests the cohesive energies of 22 transition metals missed by 0.4 eV per atom on average, and a compound carries its elements' errors in proportion.", "The states at the Fermi level are averaged over about 0.1 eV."], "values": {"formation_energy_eV_per_atom": -0.344, "energy_above_hull_meV_per_atom": 0, "cohesive_energy_eV_per_atom": 3.41, "band_gap_eV": 0.0, "states_at_fermi_level_per_eV_per_atom": 0.29, "unenhanced_sommerfeld_coefficient_mJ_per_K2_per_mol_of_atoms": 0.69, "density_g_per_cm3": 8.37, "volume_Å3_per_atom": 23.15, "magnetic_order": "none", "formation_energy_with_spin_orbit_eV_per_atom": -0.341, "band_gap_with_spin_orbit_eV": 0.0, "states_at_fermi_level_with_spin_orbit_per_eV_per_atom": 0.29, "dimensions_of_bonding": 3, "is_polar": false, "nearest_neighbours_Å": {"Pd–Sb": 2.7}, "neighbours": {"Pd": "6 Sb at 2.70 Å [octahedron, angles 85 to 95°]", "Sb": "3 Pd at 2.70 Å and 1 Sb at 2.85 Å"}, "lowest_mixture_of_other_formulas": [{"formula": "PdSb3", "space_group": "Im-3", "share_of_atoms": 0.667, "formation_energy_eV_per_atom": -0.24, "structure_is_by_analogy": true}, {"formula": "PdSb", "space_group": "P6_3/mmc", "share_of_atoms": 0.333, "formation_energy_eV_per_atom": -0.429, "structure_is_from": "the Materials Project"}], "energy_above_that_mixture_meV_per_atom": -41}, "measured": ["Measured at an unlisted temperature: a = 6.464 Å (Zeitschrift für anorganische und allgemeine Chemie, 1994; COD 9012347). The relaxed volume is 2.9% larger. In the measured cell, the relaxed fractional coordinates put every atom within 0.01 Å of its measured place.", "The measured resistivity is about 75.9 μΩ cm, at 300 K, by four-probe measurement, on a single crystal (Chapai et al., arXiv:1904.08014, 2019).", "Measured: band gap 0 eV (a metal, no gap).", "Measured: density 8.625 g/cm³ (pyrite, 298 K).", "Measured: volume 22.45 Å³/atom (diffraction).", "Measured: volume 22.51 Å³/atom (diffraction)."], "structure": {"cell": {"a": 6.525}, "sites": [["Pd", "4a", 0, 0, 0], ["Sb", "8c", 0.3741, 0.3741, 0.3741]], "relaxed_in": "r²SCAN", "before_relaxation": {"source": "a measured one from the Crystallography Open Database", "space_group": "Pa-3", "cell": {"a": 6.464}, "sites": [["Pd", "4a", 0, 0, 0], ["Sb", "8c", 0.3733, 0.3733, 0.3733]]}}, "notes_on_the_results": {"notes": ["The formation energy is relative to fcc Pd (ferromagnetic in r²SCAN, unlike the real metal; the moments lower it by about 10 meV per atom) and rhombohedral Sb.", "Another structure of this formula, one built by analogy with a form of NiSb₂, in space group Pnnm, is level with the crystal, and its volume is about 3% larger.", "The relaxed crystal is itself among the listed phases, one from the Materials Project, and the Materials Project or the COD lists a sample in its space group.", "No lower state came from starting with parallel spins.", "It has no gap, as the valence and conduction bands overlap, by at least 0.58 eV.", "With spin–orbit coupling it has no gap, as the valence and conduction bands overlap by at least 0.62 eV. Without it there is none, as they overlap by at least 0.58 eV. The two overlaps come from different k-points, so a change in them needn't all be the coupling's."]}, "run_times": {"relaxation_and_ground_state": ["r²SCAN single point, 5 runs (12 atoms): from 11 s (128 k-points, light settings) to 19 s (432 k-points) on 4 vCPUs (AMD EPYC), summing to 73 s.", "r²SCAN relaxation (12 atoms, 128 k-points, 5 steps): 17 s on 4 vCPUs (AMD EPYC).", "r²SCAN single point with band energies, 2 runs (12 atoms, 250 k-points): 10 s (bands at 58 k-points) and 10 s (bands at 164 k-points) on 16 vCPUs (AMD EPYC).", "r²SCAN single point with band energies, 2 runs (12 atoms, 250 k-points): 15 s (bands at 22 k-points) and 20 s (bands at 34 k-points) on 4 vCPUs (AMD EPYC).", "r²SCAN single point with density of states (12 atoms, 5×5×5 k-mesh, 10×10×10 k-mesh for the density of states): 14 s on 16 vCPUs (AMD EPYC).", "r²SCAN+SOC single point with density of states (12 atoms, 5×5×5 k-mesh, 10×10×10 k-mesh for the density of states): 27 s on 16 vCPUs (AMD EPYC).", "r²SCAN+SOC single point with band energies, 2 runs (12 atoms, 5×5×5 k-mesh, bands at 11 k-points): 10 to 12 s each on 16 vCPUs (AMD EPYC).", "Together these used 30 vCPU-minutes."]}}